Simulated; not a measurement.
{"formula": "CaTiS3", "space_group": "Pnma", "property": "Seebeck coefficient against doping and temperature", "of": {"carriers": "holes"}, "method": {"name": "Boltzmann equation at a constant relaxation time, on HSE06's bands with spin–orbit coupling, as our own script fitted them to its levels and r²SCAN's", "program": "The DFT code and BoltzTraP2 26.3.1", "known_error": "In our tests on 16 doped crystals with gaps under 1 eV in r²SCAN, it missed 66 measured coefficients by 20 μV/K in the median, and nine in ten by under 70. Our checks add no k-points between the lines that a note describes, so a value can occasionally be off by several times what they show, above all where many bands cross near an edge, as in a supercell."}, "notes": ["Each mass is that of one parabolic band with as many holes and the same conductivity or Seebeck coefficient. Those are of the holes alone, and count the undoped crystal's own among them.", "The values without an axis are for grains of all orientations side by side.", "While one sign of carrier conducts, the coefficient depends on how the relaxation time changes with energy, and not on its length. The second set of values has scattering in proportion to the density of states, which in doped crystals missed measurements by more, nearly always falling short, and sometimes had the wrong sign.", "Doping only moves the Fermi level in the static crystal's bands, which is crude at 10²¹ per cm³. Phonon drag and polarons are left out, and whether the crystal can be so doped or so heated isn't calculated."], "caution": "Some of these results are doubtful; see the notes after them.", "values": {"net_doping_per_cm3": [1e+18, 1e+19, 1e+20, 1e+21], "seebeck_coefficient_microvolt_per_K": {"300 K": [377, 199, 87, 43], "600 K": [516, 325, 169, 85], "900 K": [520, 417, 241, 121]}, "seebeck_coefficient_with_scattering_by_density_of_states_microvolt_per_K": {"300 K": [296, 118, 19, -7], "600 K": [406, 215, 64, -4], "900 K": [465, 289, 115, 9]}, "seebeck_coefficient_by_axis_microvolt_per_K": {"a": {"300 K": [388, 211, 94, 49], "600 K": [532, 340, 182, 96], "900 K": [518, 435, 258, 134]}, "b": {"300 K": [368, 188, 79, 37], "600 K": [499, 308, 154, 75], "900 K": [503, 396, 223, 111]}, "c": {"300 K": [386, 208, 93, 43], "600 K": [529, 337, 179, 86], "900 K": [543, 427, 249, 120]}}, "conductivity_over_relaxation_time_1e18_per_ohm_m_s": {"300 K": [0.076, 0.73, 5.6, 34], "600 K": [0.06, 0.58, 5.0, 32], "900 K": [0.052, 0.46, 4.2, 29]}, "conductivity_over_relaxation_time_by_axis_1e18_per_ohm_m_s": {"a": {"300 K": [0.052, 0.5, 4.4, 32], "600 K": [0.045, 0.44, 4.1, 30], "900 K": [0.043, 0.38, 3.6, 28]}, "b": {"300 K": [0.12, 1.1, 7.2, 35], "600 K": [0.081, 0.78, 6.2, 33], "900 K": [0.064, 0.57, 5.0, 30]}, "c": {"300 K": [0.063, 0.61, 5.2, 36], "600 K": [0.053, 0.52, 4.7, 34], "900 K": [0.049, 0.44, 4.1, 30]}}, "undoped_seebeck_coefficient_microvolt_per_K": {"600 K": -58, "900 K": -94}, "undoped_seebeck_coefficient_with_scattering_by_density_of_states_microvolt_per_K": {"600 K": 662, "900 K": 369}, "undoped_seebeck_coefficient_by_axis_microvolt_per_K": {"a": {"600 K": -173, "900 K": -170}, "b": {"600 K": -35, "900 K": -85}, "c": {"600 K": 22, "900 K": -25}}, "undoped_conductivity_over_relaxation_time_1e18_per_ohm_m_s": {"600 K": 0.0005, "900 K": 0.024}, "undoped_conductivity_over_relaxation_time_by_axis_1e18_per_ohm_m_s": {"a": {"600 K": 0.00042, "900 K": 0.022}, "b": {"600 K": 0.00066, "900 K": 0.03}, "c": {"600 K": 0.00042, "900 K": 0.021}}, "undoped_carriers_of_each_sign_per_cm3": {"600 K": 4200000000000000.0, "900 K": 2.4e+17}, "fermi_level_below_the_valence_band_top_eV": {"300 K": [-0.04, 0.03, 0.15, 0.37], "600 K": [-0.16, -0.04, 0.11, 0.35], "900 K": [-0.32, -0.14, 0.05, 0.31]}, "conductivity_mass_in_electron_masses": {"300 K": [0.37, 0.39, 0.5, 0.82], "600 K": [0.47, 0.48, 0.56, 0.87], "900 K": [0.61, 0.61, 0.67, 0.97]}, "seebeck_mass_in_electron_masses": {"300 K": [0.4, 0.44, 0.66, 1.4], "600 K": [0.6, 0.62, 0.79, 1.5], "900 K": [0.84, 0.86, 0.98, 1.5]}, "highest_power_factor_over_relaxation_time_1e10_W_per_m_K2_s": {"300 K": 6.3, "600 K": 24, "900 K": 43}, "doping_at_that_power_factor_per_cm3": {"300 K": 1e+21, "600 K": 1e+21, "900 K": 1e+21}, "seebeck_coefficient_at_that_power_factor_microvolt_per_K": {"300 K": 43, "600 K": 85, "900 K": 121}, "with_a_coefficient_of_at_least_100_microvolt_per_K": {"highest_power_factor_over_relaxation_time_1e10_W_per_m_K2_s": {"300 K": 4.0, "600 K": 21}, "doping_at_that_power_factor_per_cm3": {"300 K": 7e+19, "600 K": 6e+20}, "seebeck_coefficient_at_that_power_factor_microvolt_per_K": {"300 K": 101, "600 K": 100}}, "gap_of_these_bands_eV": 1.0}, "structure": {"cell": {"a": 6.78, "b": 9.247, "c": 6.36}, "sites": [["Ca", "4c", 0.0926, 0.25, 0.4681], ["Ti", "4a", 0, 0, 0], ["S", "4c", 0.4818, 0.25, 0.6086], ["S", "8d", 0.192, 0.5535, 0.6859]], "relaxed_in": "r²SCAN", "starting_structure": "a calculated one from the Alexandria database"}, "ground_state": {"method": "r²SCAN", "program": "dft", "energy_above_hull_meV_per_atom": 66, "magnetic_order": "none"}, "notes_on_the_results": {"notes": ["The bands are r²SCAN's, corrected by a fit to HSE06's own levels at 36 k-points. Near the edges the fit misses a point that is left out of it by about 5 meV, on average.", "The bands have a gap of 1.00 eV, against a gap of 0.52 eV in r²SCAN with spin–orbit coupling. HSE06 was made self-consistent on a thin k-mesh, which can widen a narrow gap by about 0.05 eV.", "Within 0.3 eV of their top, the valence bands have maxima at Γ (one valley), at Γ (one valley, 0.07 eV lower) and at Γ (one valley, 0.16 eV lower).", "The sums count the calculated bands' states within 1.2 eV of the band edges, with BoltzTraP2's limit on the Fermi function's argument (fd._FD_XMAX) set to 60. For the second set, our script finds the mean squared velocity at each energy in bins of 0.005 meV, on up to eight randomly shifted k-meshes.", "BoltzTraP2 interpolated the bands from 912 k-points that symmetry leaves distinct, and misses further points near the edges by about 1 meV. The crystal's lattice planes lie up to 9.2 Å apart, so each k-point near a band edge was put on a line of 12 across the zone, at right angles to those planes. As a check, the sums were repeated with lines of half as many, and with a Fourier series that is smoother from one line to the next, each time with other random shifts. That changes the given tables of Seebeck coefficients and conductivities by 5% or less, with a coefficient's size taken as at least 86 μV/K and at most 500.", "The undoped crystal's own electrons and holes change the coefficient by 10 μV/K or more up to 10¹⁸ per cm³ at 900 K, and the second set's often at heavier doping and lower temperature too. Those values hang on the gap, and on giving electrons and holes the same relaxation time.", "The undoped values hang on the gap, and the coefficient above all on the assumption that electrons and holes have the same relaxation time. At 600 and 900 K the two sets disagree even in its sign, so the bands alone don't settle it. At 600 K they hold only for a perfect crystal, since a real one's defects can outnumber so few carriers. At 300 K so few carriers cross the gap that they aren't given.", "The highest power factor is sought among the dopings of 10¹⁷ to 10²¹ per cm³ that give the coefficient the carriers' own sign, and leave the Fermi level within 0.5 eV of the gap. At 300, 600 and 900 K it is still rising at one of those limits. At 300 and 600 K its coefficient is under 100 μV/K in size, so the carriers' own conduction of heat would leave a poor thermoelectric.", "The remaining notes are on the crystal's structure and ground state.", "At its size, the gap in r²SCAN is typically 20 to 40% too narrow, by our tests, and can be under half the real one."]}, "run_times": {"this_property": ["r²SCAN+SOC single point with band energies, 10 runs (20 atoms, 72 k-points): from 15 s (bands at 15 k-points) to 2.9 min (bands at 47 k-points) on 16 vCPUs, summing to 11 min.", "Gaussian-process model of a hybrid's correction to the bands, 3 runs: 3 s each on 4 vCPUs (Intel Xeon), summing to 9 s.", "HSE06+SOC single point with band energies, 3 runs (20 atoms, 12 k-points, light settings): from 74 s to 3.3 min (both of those: bands at 9 k-points) on 32 vCPUs, summing to 7.4 min.", "r²SCAN+SOC single point with band energies, 7 runs (20 atoms, 72 k-points): from 59 s (bands at 89 k-points) to 2.5 min (bands at 90 k-points) on 16 vCPUs (Intel Xeon), summing to 11 min.", "BoltzTraP2, band interpolation and Boltzmann transport, 3 runs (20 atoms, 20 bands): from 24 s to 42 s (both of those: 912 irreducible k-points) on 4 vCPUs (AMD EPYC), summing to 1.7 min.", "BoltzTraP2, band interpolation and search for valleys (20 atoms, 20 bands, 291 irreducible k-points): 9 s on 4 vCPUs (AMD EPYC).", "Together these used 10 vCPU-hours."]}}